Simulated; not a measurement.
{"formula": "Ti6WRu5", "space_group": "Immm", "property": "Mössbauer parameters", "of": {"nucleus": "99Ru"}, "method": {"name": "r²SCAN", "program": "dft", "known_error": "In our tests its isomer shifts missed 11 measured ones by 0.06 mm/s on average, of a range of 1.9."}, "notes": ["The parameters are for atoms at rest. Velocities are for the γ ray of 89.4 keV. The coupling is eQVzz, for the excited level's tabulated quadrupole moment Q of +231 mb (Stone, IAEA, INDC(NDS)-0833, 2021). A site's number counts its element's sites in the structure's order.", "The isomer shift is against Ru metal, from the density at the nucleus by a straight line that is fitted to the measured shifts of 11 sites. Four of those are complex ions, which we calculated in salts of our own choice. We haven't compared this nucleus's calculated couplings with measured ones.", "Spin–orbit coupling is left out, which can move the gradients at and beside W. In our tests it moved some heavy elements' by next to nothing, and Bi's in Bi₂Se₃ by over half."], "values": {"sites": {"Ru1": {"isomer_shift_mm_per_s": 0.05, "quadrupole_coupling_mm_per_s": -0.36, "Vzz_1e21_V_per_m2": -4.71, "asymmetry": 0.28, "Vzz_axis": "along b"}, "Ru2": {"isomer_shift_mm_per_s": 0.05, "quadrupole_coupling_mm_per_s": 0.18, "Vzz_1e21_V_per_m2": 2.28, "asymmetry": 0.35, "Vzz_axis": "along b"}, "Ru3": {"isomer_shift_mm_per_s": 0.02, "quadrupole_coupling_mm_per_s": -0.03, "Vzz_1e21_V_per_m2": -0.36, "asymmetry": 0.8, "Vzz_axis": "along a"}}, "mean_isomer_shift_mm_per_s": 0.04}, "structure": {"cell": {"a": 4.359, "b": 6.159, "c": 13.073}, "sites": [["Ti", "4g", 0, 0.2514, 0], ["Ti", "8l", 0, 0.2498, 0.3329], ["W", "2b", 0, 0.5, 0.5], ["Ru", "2c", 0.5, 0.5, 0], ["Ru", "4i", 0, 0, 0.1681], ["Ru", "4j", 0.5, 0, 0.3331]], "relaxed_in": "r²SCAN", "starting_structure": "a calculated one from the Alexandria database"}, "ground_state": {"method": "r²SCAN", "program": "dft", "energy_above_hull_meV_per_atom": 39, "magnetic_order": "none"}, "notes_on_the_results": {"notes": ["By Löwdin's projections, Ru1's d orbitals hold 7.42 electrons, and dxy + dx²−y² − (dxz + dyz)/2 − dz² is +0.01, with z along the axis of Vzz; Ru2's d orbitals hold 7.41 electrons, and dxy + dx²−y² − (dxz + dyz)/2 − dz² is 0.00, with z along the axis of Vzz; Ru3's d orbitals hold 7.46 electrons, and dxy + dx²−y² − (dxz + dyz)/2 − dz² is 0.00, with z along the axis of Vzz. These counts move charge from anions to cations, so they compare only between sites with like neighbours, and to about 0.03 electron. A positive imbalance makes Vzz more positive, but uneven p orbitals, which aren't counted, often outweigh it."]}, "run_times": {"this_property": ["r²SCAN single point with electric field gradients (12 atoms, 1,125 k-points): 22 s on 16 vCPUs (AMD EPYC).", "r²SCAN single point with electric field gradients (12 atoms, 480 k-points): 28 s on 4 vCPUs (AMD EPYC).", "r²SCAN single point (12 atoms, 480 k-points): 42 s on 4 vCPUs (AMD EPYC).", "Together these used 11 vCPU-minutes."]}}